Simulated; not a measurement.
{"formula": "BeHCl", "space_group": "Cmc2_1", "property": "band gap", "method": {"name": "HSE06, without phonons or spin–orbit coupling, but for the values that name the coupling", "program": "dft"}, "notes": ["HSE06's band edges were sought on its k-mesh, at points where the ground state's bands lie at or near their edges, and where its own levels pointed to a narrower gap. So a place that symmetry doesn't fix is usually taken from those bands, and is only rough.", "Coordinates of k are in the reciprocal axes of the conventional cell."], "values": {"band_gap_eV": 6.81, "gap_type": "indirect", "valence_top_at": "near k = (0, 0, 0.42)", "conduction_bottom_at": "Γ", "least_direct_gap_eV": 7.04, "least_direct_gap_at": "near k = (0, 1, 0.12)", "band_gap_with_spin_orbit_eV": 6.81}, "structure": {"cell": {"a": 3.264, "b": 12.705, "c": 4.104}, "sites": [["Be", "4a", 0, 0.0597, 0], ["H", "4a", 0, 0.0403, 0.3434], ["Cl", "4a", 0, 0.3525, 0.3955]], "relaxed_in": "r²SCAN+rVV10", "starting_structure": "a calculated one from the Alexandria database"}, "ground_state": {"method": "r²SCAN+rVV10", "program": "dft", "energy_above_hull_meV_per_atom": 0, "band_gap_eV": 6.05, "magnetic_order": "none"}, "notes_on_the_results": {"notes": ["Spin–orbit coupling doesn't change the gap in r²SCAN on this structure, and so is taken not to change HSE06's."], "on_the_method": {"known_error": "In our tests on 19 halides to which it gave over 6 eV, HSE06 was 2 eV narrower than the measured gap on average."}}, "run_times": {"this_property": ["HSE06 single point with band energies (6 atoms, 72 k-points, bands at 4 k-points): 7 s on 16 vCPUs (Intel Xeon).", "r²SCAN single point, 2 runs (6 atoms): 5 s (144 k-points) and 6 s (450 k-points) on 4 vCPUs (Intel Xeon Platinum 8488C).", "r²SCAN single point with band energies, 3 runs (6 atoms, 144 k-points): from 3 s (bands at 18 k-points) to 5 s (bands at 10 k-points) on 4 vCPUs, summing to 12 s.", "r²SCAN+SOC single point with band energies (6 atoms, 144 k-points, with a search for the band edges over many further k-points): 4 s on 16 vCPUs (AMD EPYC).", "Together these used 4.5 vCPU-minutes.", "Of these, the runs added for a study of the band edges with spin–orbit coupling (methods run: r²SCAN, r²SCAN+SOC) used 2.6 vCPU-minutes.", "A calculation may also rest on runs that weren't added for it."]}}